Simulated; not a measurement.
{"formula": "Pd5Bi2Sb2", "space_group": "C2/m", "property": "optical response and colour of a metal", "method": {"name": "r²SCAN", "program": "dft", "known_error": "In our tests on 21 metals, its reflectance near 633 nm missed the measured one by 4 percentage points in the median, but by 19 to 28 in copper, TiN and AuAl₂, and in an earlier test by 38 in VN."}, "notes": ["The spectrum is that of independent particles, without local fields or spin–orbit coupling. The free electrons' damping isn't calculated, but taken as 0.1 eV. The transitions between bands are smeared by 0.1 eV, and their lifetimes, which would smooth peaks and dips, are left out.", "A reflectance is a flat surface's at normal incidence, and the colour is that of its mirror reflection in daylight. They and ε are means over polarisations. The film is free-standing and has that mean ε, and the sunlight is AM1.5G. The sphere is far smaller than the wavelength, and a value for a range is a mean over photon energy.", "The lowest plasmon is taken as the first energy at which ε₁ rises through zero with an ε₂ under 2, or under 5 if that zero is sharp. The strongest peak of energy loss can lie far higher. Over 8 eV ε₁ often grazes zero, so the plasmon can be many eV wide, and another zero could have counted. Its energy hasn't been tested against measurement."], "caution": "The crystal's structure or ground state is in some doubt; see the notes after the results.", "values": {"unscreened_plasma_energy_of_free_electrons_eV": 4.79, "least_unscreened_plasma_energy_over_polarisations_eV": 4.39, "polarisation_of_plasmon_and_onset": "in the direction in which the crystal conducts best", "lowest_plasmon_eV": 10.48, "interband_onset_eV": null, "reflectance_percent": {"450 nm": 56, "550 nm": 60, "633 nm": 63, "650 nm": 63}, "permittivity_at_633_nm": {"ε1": -8.0, "ε2": 22}, "interband_ε2": {"0.5 eV": 90, "0.75 eV": 62, "1 eV": 44, "1.25 eV": 31, "1.5 eV": 25, "2 eV": 21, "3 eV": 13, "5 eV": 8.7}, "plasmonic_quality_−ε1/ε2_at_633_nm": 0.37, "colour_CIELAB": {"L*": 82, "a*": 1, "b*": 3, "C*": 4}, "sunlight_absorbed_by_an_opaque_piece_percent": 34, "daylight_through_a_10_nm_film_percent": 23, "width_of_hyperbolic_range_eV": 0.0, "absorption_of_a_small_sphere_in_water_um2_per_um3": {"400 to 700 nm": 16, "700 to 1350 nm": 4.4}, "mean_interband_ε2_from_800_to_2500_nm": 47}, "structure": {"cell": {"a": 14.669, "b": 3.42, "c": 8.104, "beta": 118.38}, "sites": [["Pd", "2a", 0, 0, 0], ["Pd", "4i", 0.1365, 0, 0.7389], ["Pd", "4i", 0.2158, 0, 0.3266], ["Bi", "4i", 0.4224, 0, 0.6042], ["Sb", "4i", 0.346, 0, 0.9737]], "relaxed_in": "r²SCAN", "starting_structure": "a calculated one from the Alexandria database"}, "ground_state": {"method": "r²SCAN", "program": "dft", "energy_above_hull_meV_per_atom": 134, "magnetic_order": "none"}, "notes_on_the_results": {"notes": ["The free electrons' plasma energy is 4.79 eV (5.1 along b, 4.8 at 3° from a and 4.4 nearly perpendicular to the ab plane). The plasmon is given for light polarised in the direction in which the crystal conducts best. With the transitions between bands, the lowest plasmon lies at 10.48 eV, where that polarisation's ε₁ rises through zero and ε₂, with the free electrons' part, is 1.9.", "For light polarised in the direction in which the crystal conducts best, the ε₂ of the transitions between bands is already over 1 at 0.3 eV, the lowest energy that is looked at, so no onset is given. A clear window, in which it stays under 1 just above the plasmon, is looked for only where the plasmon lies under 5 eV.", "At 633 nm, depending on the polarisation, the reflectance runs from 60 to 66%, a contrast of 6 points.", "The absorption of a small sphere of it in water has no strong, clear peak between 0.5 and 5 eV, but rises to 62 μm² per μm³ by 5 eV. The sphere's plasmon needs ε₁ near −3.5 and a small ε₂.", "The remaining notes are on the crystal's structure and ground state.", "Started from a learned potential's guess instead, DFT relaxes the crystal into another form, with space group C2/m and 20.64 Å³ per atom, which is 36 meV per atom lower, and which the energy above the hull doesn't count."]}, "run_times": {"this_property": ["r²SCAN single point with independent-particle optics (9 atoms, 400 k-points, 155 bands, k·p interpolation between the k-points): 76 s on 16 vCPUs (AMD EPYC)."]}}